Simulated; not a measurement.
{"formula": "Ba2Ni2Si", "space_group": "R-3m", "property": "magnetic moments under pressure", "method": {"name": "r²SCAN+rVV10, from cells of slightly less and more volume with the shape and atoms relaxed, at 0 K", "program": "dft", "known_error": "In our tests of r²SCAN on three strongly magnetic metals, the net moment's fall with pressure was within 12% of the measured one in two of them, but three times too small in YFe₂, and in 29 crystals whose d ln m/d ln V was 1 or more, another meta-GGA found no magnetic order in half, and typically differed by a factor of two in the rest."}, "notes": ["Its molecules, chains or layers are only weakly bound to one another, so the modulus, and any slope per GPa, is rough.", "The remaining notes are on the crystal's structure and ground state.", "r²SCAN+rVV10 can give a metal moments that are too large, or that the real one lacks, and can choose the wrong order."], "caution": "The crystal's structure or ground state is in some doubt; see the notes after the results.", "structure": {"cell": {"a": 4.054, "c": 27.666}, "sites": [["Ba", "6c", 0, 0, 0.4278], ["Ni", "6c", 0, 0, 0.3184], ["Si", "3a", 0, 0, 0]], "relaxed_in": "r²SCAN+rVV10", "starting_structure": "a calculated one from the Alexandria database"}, "values": {"log_moment_slope_with_log_volume": -1.37, "hydrostatic_bulk_modulus_GPa": 26.7}, "ground_state": {"method": "r²SCAN+rVV10", "program": "dft", "energy_above_hull_meV_per_atom": 21, "magnetic_order": "ferromagnetic", "kind_of_order_is_decided_in_this_method": false}, "notes_on_the_results": {"notes": ["With 2% less and more volume (steps of 0.02 in ln V), and the shape and atoms relaxed, in the same magnetic order, the pressure changes by +0.55 and −0.52 GPa, which is a bulk modulus of 26.7 GPa. Each 1% of volume changes a by 0.18% and c by 0.65%.", "The integral of the spin density's size, which is 0.21 μB per atom, changes by +3.14% when squeezed and by −2.34% when stretched, so d ln m/d ln V is −1.37. The net moment changes by +0.028 and −0.021 μB per formula unit.", "The remaining notes are on the crystal's structure and ground state.", "The magnetic order is undecided, since a rougher run with opposed spins, which are slight within the atomic spheres, ended near or below parallel spins and wasn't followed up."]}, "run_times": {"this_property": ["r²SCAN+rVV10 relaxation in a fixed cell, 5 runs (5 atoms, 722 k-points, spin-polarised): from 13 s (3 steps) to 15 s (4 steps) on 16 vCPUs (AMD EPYC), summing to 70 s."]}}